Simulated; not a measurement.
{"formula": "Ag2W2O7", "space_group": "P-1", "property": "point defect", "of": {"defect": "Ta on W's site", "site": ["W", "2i", 0.2254, 0.7906, 0.046]}, "method": {"name": "HSE06 supercell at one k-point, with the atoms held where r²SCAN left them after a search in PBEsol, and corrected for its size", "program": "VASP 6.6.1, with our DFT code for the band gap and the permittivities, and pydefect 0.10.1 for the correction", "known_error": "Only two deep acceptors' levels were checked, which were 0.06 and 0.13 eV deeper than measured; it binds localised holes less deeply than our study in r²SCAN, by up to 2 eV in the widest gaps."}, "notes": ["Where Ta has a partly filled d or f shell, its levels are less sure, since its structures and spins come from semilocal functionals, and a hybrid too can misplace such a shell.", "Only the nearest neighbours are listed, so longer bonds may be left out.", "In such a compound of W, HSE06's gap may be too wide as well as too narrow, and the levels' depths err with it.", "The remaining notes are on the crystal's structure and ground state.", "r²SCAN puts Cu's and Ag's filled d levels too high, so such a compound's gap is typically 0.8 to 1.5 eV too narrow, and can close."], "caution": "The crystal's structure or ground state is in some doubt; see the notes after the results.", "values": {"host_band_gap_eV": 2.86, "stable_charges": [0, -1], "further_charges_may_be_stable": true, "transition_levels": [{"charges": "0/-1", "above_valence_band_eV": 0.42, "below_conduction_band_eV": 2.44}]}, "structure": {"cell": {"a": 6.014, "b": 7.084, "c": 7.605, "alpha": 72.55, "beta": 85.53, "gamma": 76.52}, "sites": [["Ag", "2i", 0.2212, 0.2132, 0.2452], ["Ag", "2i", 0.2237, 0.835, 0.539], ["W", "2i", 0.2321, 0.2465, 0.7239], ["W", "2i", 0.2254, 0.7906, 0.046], ["O", "2i", 0.0733, 0.7865, 0.2954], ["O", "2i", 0.1075, 0.1426, 1.0018], ["O", "2i", 0.1654, 0.5052, 0.6983], ["O", "2i", 0.2771, 0.5361, 0.0686], ["O", "2i", 0.2987, 0.9016, 0.8046], ["O", "2i", 0.3424, 0.2271, 0.5051], ["O", "2i", 0.482, 0.816, 0.1536]], "relaxed_in": "r²SCAN", "starting_structure": "a measured one from the Crystallography Open Database"}, "ground_state": {"method": "r²SCAN", "program": "our DFT code", "energy_above_hull_meV_per_atom": 0, "magnetic_order": "none"}, "notes_on_the_results": {"notes": ["Charges from +1 to −1 were calculated, in a supercell of 88 atoms whose images lie 10.1 Å apart. There, at one mean-value k-point, away from Γ, VASP relaxed ten defect structures with PBEsol, and then, with r²SCAN, the best at each charge that the defect held. A relaxation stops, often at its first step in the second functional, once it is predicted to gain under 4 meV more in the first or 8 meV in the second, and that gain is counted. One that runs out of steps may have up to 50 meV left. The size correction (after Kumagai and Oba) uses a static permittivity of 10 to 21 by axis. Of two sites it is on the one that is lowest at a charge of −1, by 0.04 eV in PBEsol. Its other charges were started only there, and on another site its levels may differ.", "VASP then ran HSE06 on two of the defect's structures and on the perfect cell, with the atoms held. Those are the states that were stable in r²SCAN or might become so, with any other spin that lay lowest in PBEsol but that neither of the two could hold, and the hybrid hasn't tested any other charge. The valence-band top is the perfect cell's highest level, moved by r²SCAN's step from its k-point to the true top, and the gap of 2.9 eV is HSE06's by our DFT code. These values leave out spin–orbit coupling, which narrows the ground state's gap by 0.03 eV.", "As the Fermi level rises through the gap, the defect's charge goes from 0 to −1. (0/−1) lies 0.42 eV above the valence-band top and 2.44 eV below the conduction-band bottom. No positive state was found to be stable in the gap (but no starting structure put a second hole into the first one's distortion).", "Counting from the valence-band top, the study from r²SCAN's energies, in the same gap, has (0/−1) at 0.68 eV. That study's energy at a charge of 0 isn't plain r²SCAN's, whose self-interaction tends to spread a carrier. The trapped hole's energy is taken from its orbital, as calculated in the same structure without that carrier.", "At a charge of −1, it has 5 O at 1.76 to 2.11 Å, where W had 5 O at 1.71 to 2.04 Å. At a charge of 0, with one unpaired electron and 43% of the atoms' spin on one Ag, it has 5 O at 1.81 to 2.10 Å, where W had 5 O at 1.71 to 2.04 Å.", "With self-interaction taken out, the study in r²SCAN traps a hole 0.68 eV from the valence-band top, at a charge of 0. Methods can differ by half an eV or more on such a carrier, even on one structure.", "The remaining notes are on the crystal's structure and ground state.", "The crystal's relaxation moved far from the starting structure."]}, "run_times": {"this_property": ["Our DFT code, r²SCAN single point (22 atoms, 36 k-points): 13 s on 4 vCPUs (Intel Xeon 6975P-C).", "Our DFT code, HSE06 single point with band energies (22 atoms, 36 k-points, bands at 1 k-point): 2.8 min on 16 vCPUs (AMD EPYC).", "Our DFT code, r²SCAN single point with band energies (22 atoms, 72 k-points, bands at 4 k-points): 19 s on 4 vCPUs (AMD EPYC 9R45).", "Our DFT code, r²SCAN DFPT Γ-point phonons, permittivity and Born charges with their ground state (22 atoms, 60 k-points, further k-points of its own for the field's response): 10 s on one H100 GPU.", "pydefect, finite-size charge corrections, 20 runs: 2 to 5 s each on 4 vCPUs (AMD EPYC), summing to 62 s.", "Its runs, timed or not, include those on the perfect crystal, and the semilocal search for the defect's structures."]}}